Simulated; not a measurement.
{"formula": "C12H12N4", "space_group": "C2/c", "property": "electric field gradients and quadrupole couplings", "method": {"name": "r²SCAN+rVV10", "program": "dft", "known_error": "In our tests on 74 crystals, 83 quadrupole couplings of various elements lay typically 10% from the measured ones, and within 25% four times in five, though small ones can be far off."}, "notes": ["The gradients are for atoms at rest. Vzz is the tensor's principal value of largest size. A coupling is the size of eQVzz/h, for the isotope's tabulated quadrupole moment Q (Stone, IAEA, INDC(NDS)-0833, 2021). A site's number counts its element's sites in the structure's order.", "Our tests had no ²H, and no ¹⁴N in a molecule. Where water or a CH₃, NH₃ or NH₄ group turns, a measured coupling is an average, and can be far smaller."], "caution": "Some of these results are doubtful; see the notes after them.", "structure": {"cell": {"a": 22.104, "b": 5.761, "c": 8.047, "beta": 105.94}, "sites": [["C", "8f", 0.0726, 0.1416, 0.0843], ["C", "8f", 0.0981, 0.356, 0.0478], ["C", "8f", 0.1087, -0.0044, 0.2135], ["C", "8f", 0.1594, 0.416, 0.1429], ["C", "8f", 0.1688, 0.0588, 0.3069], ["C", "8f", 0.1938, 0.2706, 0.2706], ["H", "8f", 0.0172, 0.4642, 0.8816], ["H", "8f", 0.0773, 0.3369, 0.4184], ["H", "8f", 0.0882, 0.1672, 0.7382], ["H", "8f", 0.1786, 0.4197, 0.6161], ["H", "8f", 0.1961, 0.0552, 0.9071], ["H", "8f", 0.2407, 0.3236, 0.3432], ["N", "8f", 0.0117, 0.0958, 0.9849], ["N", "8f", 0.0639, 0.4956, 0.9192]], "relaxed_in": "r²SCAN+rVV10", "starting_structure": "a measured one from the Crystallography Open Database"}, "values": {"sites": {"C1": {"Vzz_1e21_V_per_m2": -1.58, "asymmetry": 0.2}, "C2": {"Vzz_1e21_V_per_m2": -2.92, "asymmetry": 0.94}, "C3": {"Vzz_1e21_V_per_m2": 3.2, "asymmetry": 0.2}, "C4": {"Vzz_1e21_V_per_m2": 1.87, "asymmetry": 0.41}, "C5": {"Vzz_1e21_V_per_m2": 2.31, "asymmetry": 0.15}, "C6": {"Vzz_1e21_V_per_m2": 3.2, "asymmetry": 0.13}, "H1": {"Vzz_1e21_V_per_m2": 3.63, "asymmetry": 0.15, "isotope": "2H", "quadrupole_coupling_size_MHz": 0.251, "highest_NQR_line_MHz": 0.197}, "H2": {"Vzz_1e21_V_per_m2": 3.71, "asymmetry": 0.17, "isotope": "2H", "quadrupole_coupling_size_MHz": 0.256, "highest_NQR_line_MHz": 0.203}, "H3": {"Vzz_1e21_V_per_m2": 2.81, "asymmetry": 0.03, "isotope": "2H", "quadrupole_coupling_size_MHz": 0.194, "highest_NQR_line_MHz": 0.147}, "H4": {"Vzz_1e21_V_per_m2": 2.9, "asymmetry": 0.09, "isotope": "2H", "quadrupole_coupling_size_MHz": 0.201, "highest_NQR_line_MHz": 0.155}, "H5": {"Vzz_1e21_V_per_m2": 2.88, "asymmetry": 0.07, "isotope": "2H", "quadrupole_coupling_size_MHz": 0.199, "highest_NQR_line_MHz": 0.153}, "H6": {"Vzz_1e21_V_per_m2": 2.87, "asymmetry": 0.05, "isotope": "2H", "quadrupole_coupling_size_MHz": 0.199, "highest_NQR_line_MHz": 0.152}, "N1": {"Vzz_1e21_V_per_m2": -10.4, "asymmetry": 0.17, "Vzz_axis": "at 61° to its shortest bond (to N)", "isotope": "14N", "quadrupole_coupling_size_MHz": 5.15, "highest_NQR_line_MHz": 4.08}, "N2": {"Vzz_1e21_V_per_m2": -8.49, "asymmetry": 0.2, "Vzz_axis": "at 79° to the line to its nearest atom, an H", "isotope": "14N", "quadrupole_coupling_size_MHz": 4.2, "highest_NQR_line_MHz": 3.36}}}, "ground_state": {"method": "r²SCAN+rVV10", "program": "dft", "energy_above_hull_meV_per_atom": 211, "magnetic_order": "none"}, "notes_on_the_results": {"notes": ["By Löwdin's projections, N1's p orbital along the axis of Vzz holds 1.56 electrons, and the two across it 1.09 each on average; N2's p orbital along the axis of Vzz holds 1.69 electrons, and the two across it 1.27 each on average. These counts move charge from anions to cations, so they compare only between sites with like neighbours, and to about 0.03 electron. In our tests such counts followed large changes of a gradient, but not always those of about 10%.", "Where the asymmetry is near 1, Vzz's sign and axis say little.", "The remaining notes are on the crystal's structure and ground state.", "In our tests on crystals of molecules, so narrow a gap in r²SCAN+rVV10 was typically 25 to 40% narrower than HSE06's, which may itself be too narrow."]}, "run_times": {"this_property": ["r²SCAN+rVV10 single point with electric field gradients (56 atoms, 100 k-points): 23 s on 16 vCPUs (Intel Xeon).", "r²SCAN+rVV10 single point (56 atoms, 100 k-points): 28 s on 16 vCPUs (Intel Xeon).", "Together these used 14 vCPU-minutes."]}}